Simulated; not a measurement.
{"formula": "Rb2SnBr6", "space_group": "Fm-3m", "property": "an insulator's optical gap, which is its quasiparticle gap less the exciton's binding", "method": {"name": "G₀W₀ with the Bethe–Salpeter equation, starting from the crystal as relaxed in r²SCAN+rVV10", "program": "dft", "as_run": ["Optical gap by G₀W₀ and the Bethe–Salpeter equation, in the DFT code, from r²SCAN's states on its structure from r²SCAN+rVV10. Spin–orbit coupling, phonons and the ions' screening are left out."], "by_quantity": ["optical gap: G₀W₀ and the Bethe–Salpeter equation, for the lowest exciton, which may be dark or indirect"], "in_general": "The lowest singlet exciton's binding energy is taken off G₀W₀'s gap from r²SCAN, which copper can make 1 eV too low. Spin–orbit coupling, phonons and the ions' screening are left out. The result missed 45 measured optical gaps above 3 eV by 0.4 eV on average, against HSE06's 0.8. It was 0.3 eV too high in d⁰ and f⁰ oxides under 5 eV, probably partly because our basis is incomplete, and averaged 0.3 too low above 5 eV. The DFT code calculates the quasiparticle levels and solves the equation. Our own scripts extrapolate both in k-points and basis, subtract the binding from the gap, and use the Wannier–Mott formula for an exciton that is too wide.", "caveats": ["No parameter was fitted to measurement, but r²SCAN is G₀W₀'s usual start here because it came nearest to measured gaps in tests, which may have included this crystal."]}, "notes": ["Optical gap by G₀W₀ and the Bethe–Salpeter equation, in the DFT code, from r²SCAN's states on its structure from r²SCAN+rVV10. Spin–orbit coupling, phonons and the ions' screening are left out."], "caution": "Some of these results are doubtful; see the notes after them.", "structure": {"cell": {"a": 10.588}, "sites": [["Rb", "8c", 0.25, 0.25, 0.25], ["Sn", "4a", 0, 0, 0], ["Br", "24e", 0.2468, 0, 0]], "relaxed_in": "r²SCAN+rVV10", "starting_structure": "a calculated one from the Materials Project"}, "values": {"optical_gap_by_G₀W₀_and_the_Bethe–Salpeter_equation_in_eV": 2.95, "energy_of_the_lowest_direct_exciton_by_G₀W₀_and_the_Bethe–Salpeter_equation_in_eV": 2.95, "excess_of_the_least_direct_gap_over_the_band_gap_by_G₀W₀_before_the_exciton_in_eV": 0, "binding_energy_of_the_exciton_that_the_optical_gap_counts_in_eV": 0.56, "band_gap_by_G₀W₀_before_the_exciton_in_eV": 3.51, "is_found_to_have_a_dark_or_weak_lowest_exciton_with_no_bright_line_within_0.4_eV_(counted_as_no_if_its_brightness_isn't_calculated)": true}, "notes_on_the_results": {"notes": ["Band gap by G₀W₀: 3.51 eV, direct, at Γ. Other k-points, in another valley or along a flat band, lie so near an edge in energy that whether the gap is direct is too close to tell. Taken at face value, the valence band is about as high at a point near k = (0.67, 0, 0) as at Γ. Here k is in the reciprocal axes of the conventional cell.", "On r²SCAN's bands, all moved by one shift, the equation binds the lowest singlet exciton by 0.57 eV below the least direct gap, with an electronic permittivity of 3.05 in the random-phase approximation, after numerical corrections to the 0.55 and 0.55 eV that meshes of 216 and 343 k-points give. On G₀W₀'s own levels, by a run on a coarse mesh, that becomes 0.56 eV.", "The lowest singlet (3 states alike) is dark, with an oscillator strength under 0.0001 per nm³. It sets the optical gap all the same, since it can still absorb a little, by itself or with a phonon. The first bright line lies about 457 meV above it.", "Optical gap: 2.95 eV, with a numerical error of about 0.08 eV.", "Spin–orbit coupling narrows r²SCAN's gap by 0.09 eV, which isn't included."], "on_the_method": {"uncertainty_of_the_calculation": {"optical gap": "0.08 eV"}}}, "run_times": {"this_calculation": ["G₀W₀@r²SCAN quasiparticle energies with their ground state, 5 runs (9 atoms): from 8 s (4 k-points, 711 bands, 100 eV screening cutoff) to 38 s (4 k-points, 1,499 bands, 165 eV screening cutoff) on 4 vCPUs (AMD EPYC), summing to 82 s.", "G₀W₀@r²SCAN quasiparticle energies with their ground state (9 atoms, 4 k-points, 2,896 bands, 260 eV screening cutoff): 2.2 min on 16 vCPUs (Intel Xeon).", "r²SCAN+rVV10 single point with band energies (9 atoms, 3×3×3 k-mesh, bands at 1 k-point): 4 s on 4 vCPUs (AMD EPYC).", "r²SCAN single point, 2 runs (9 atoms): 6 s (3×3×3 k-mesh) and 6 s (5×5×5 k-mesh) on 4 vCPUs (AMD EPYC).", "r²SCAN single point with band energies, 4 runs (9 atoms): from 4 s (3×3×3 k-mesh, bands at 2 k-points) to 11 s (5×5×5 k-mesh, bands at 8 k-points) on 4 vCPUs (AMD EPYC), summing to 32 s.", "r²SCAN DFPT permittivity and Born charges with their ground state (9 atoms, 5×5×5 k-mesh, 6×6×6 k-mesh for the field's response in a reduced basis, 10×10×10 k-mesh for the sum of the electric susceptibility): 99 s on 16 vCPUs (Intel Xeon).", "BSE@r²SCAN singlet and triplet excitons with their ground state and RPA screening, 5 runs (9 atoms): from 9 s (16 k-points, 11 valence and 1 conduction band, 238 empty bands in the screening, 50 eV screening cutoff) to 4.4 min (7×7×7 k-mesh, 11 valence and 1 conduction band, 238 empty bands in the screening, 50 eV screening cutoff) on 16 vCPUs, summing to 8.2 min.", "BSE@G₀W₀@r²SCAN singlet exciton with its quasiparticle energies and ground state (9 atoms, 16 k-points, 11 valence and 1 conduction band, 674 empty bands in the screening, 100 eV screening cutoff): 81 s on 16 vCPUs (Intel Xeon).", "r²SCAN+SOC single point with band energies (9 atoms, 3×3×3 k-mesh, with a search for the band edges over many further k-points): 8 s on 16 vCPUs (Intel Xeon).", "Together these used 3.7 vCPU-hours."]}}